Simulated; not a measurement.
{"series": "A molecule breaks one of a surface atom's bonds (the proton's relay: none; the surface: Si(111), with one H on each top Si atom; the site: 1; the bond: to *Si (a back bond); the atom's end groups: HF₂; the atom's bonds to the solid: 1; the added atom: Si)", "what_changes": "the etchant", "about": "These values are gathered from the members' own records, and the series may have further members that aren't given here. A pair of members is compared in the methods that have both. The methods disagree on it if two put it in opposite orders, each by more than any stated margin, and it's otherwise too close to tell if one is within that margin. Signs are counted likewise. A percentage is null where the mean size is within the margin. Agreement between methods doesn't show that they're right.", "quantities": [{"quantity": "the barrier from the lowest earlier minimum on the surface to the saddle, in eV", "methods_and_checks": ["Plane-wave PAW DFT on slabs in VASP 6.6.1, with no zero-point terms. A learned potential proposed the structures, r²SCAN+rVV10 converged them, and any other method is a single point on those. Where 17 saddles from the same search were set against experiments, mostly for small molecules on silicon and metals, r²SCAN+rVV10's energy from the gas was off by 0.38 eV on average (70% of their mean size), and too low in 16. Against seven measured activation energies of eliminations from silanes, halodisilanes and germanes in the gas, r²SCAN+rVV10 with zero-point terms was off by 0.18 eV on average (8%), and missed our mark on the changes between like reactions (0.28 eV off, or about 100% of their mean size). On those molecules ωB97M-V (7%) and CCSD(T) (5%) met our marks. The highest step of one atom's removal didn't predict the measured activation energies of eight whole etches of Si and SiO₂, and missed our mark. Three of those, all by halogens or their atoms, had a stage for which no path to a stable product was found, and the other five were off by 0.8 eV on average (about 80%). These checks, and any counts of repeated searches, are from calculations in our DFT code, another code. The quickest 26 of 28 steps that were searched afresh in both codes had the same sort of outcome, though in one a search found only a part of the path. Their r²SCAN+rVV10 barriers and other energies differed by a mean 0.018 eV (under 2%), and by at most 0.05 eV but for two reaction energies (0.13 and 0.28 eV), whose searches probably found different products. The other 2 weren't compared. RPBE has no dispersion term, so can put a state that dispersion binds, as it does a large adsorbed molecule, far too high. The methods' agreement is therefore also counted without it. A value “on a cluster” is a hybrid's on the slab, corrected to the named method on a cluster that is cut from it, and so isn't independent of that hybrid's."], "members": [{"member": "HCl", "r²SCAN+rVV10": 1.33, "CCSD(T) on a cluster": 1.74, "HSE06-D3(BJ)": 1.5, "rev-vdW-DF2": 1.31, "RPBE": 1.65, "ωB97M-V on a cluster": 1.65}, {"member": "H₂O", "r²SCAN+rVV10": 1.23, "CCSD(T) on a cluster": 1.49, "HSE06-D3(BJ)": 1.31, "rev-vdW-DF2": 1.24, "RPBE": 1.35, "ωB97M-V on a cluster": 1.37}], "agreement": {"margin": 0.03, "all methods but CCSD(T) on a cluster and RPBE and ωB97M-V on a cluster": {"on_each_member's_sign": {"agree": 2, "disagree": 0}, "on_each_pair's_order": {"agree": 1, "disagree": 0}}, "all methods": {"on_each_member's_sign": {"agree": 2, "disagree": 0}, "on_each_pair's_order": {"agree": 1, "disagree": 0}}, "HSE06-D3(BJ) against r²SCAN+rVV10": {"on_each_member's_sign": {"agree": 2, "disagree": 0}, "on_each_pair's_order": {"agree": 1, "disagree": 0}, "mean_difference": 0.125, "mean_absolute_difference_as_percent_of_the_mean_size": 9.8, "mean_absolute_difference_in_changes_between_members_as_percent_of_their_mean_size": 90.0}, "rev-vdW-DF2 against r²SCAN+rVV10": {"on_each_member's_sign": {"agree": 2, "disagree": 0}, "on_each_pair's_order": {"agree": 1, "disagree": 0}, "mean_difference": -0.005, "mean_absolute_difference_as_percent_of_the_mean_size": 1.2, "mean_absolute_difference_in_changes_between_members_as_percent_of_their_mean_size": 30.0}, "CCSD(T) on a cluster against r²SCAN+rVV10": {"on_each_member's_sign": {"agree": 2, "disagree": 0}, "on_each_pair's_order": {"agree": 1, "disagree": 0}, "mean_difference": 0.335, "mean_absolute_difference_as_percent_of_the_mean_size": 26.2, "mean_absolute_difference_in_changes_between_members_as_percent_of_their_mean_size": 150.0}, "RPBE against r²SCAN+rVV10": {"on_each_member's_sign": {"agree": 2, "disagree": 0}, "on_each_pair's_order": {"agree": 1, "disagree": 0}, "mean_difference": 0.22, "mean_absolute_difference_as_percent_of_the_mean_size": 17.2, "mean_absolute_difference_in_changes_between_members_as_percent_of_their_mean_size": 200.0}, "ωB97M-V on a cluster against r²SCAN+rVV10": {"on_each_member's_sign": {"agree": 2, "disagree": 0}, "on_each_pair's_order": {"agree": 1, "disagree": 0}, "mean_difference": 0.23, "mean_absolute_difference_as_percent_of_the_mean_size": 18.0, "mean_absolute_difference_in_changes_between_members_as_percent_of_their_mean_size": 180.0}}}, {"quantity": "the largest rise on the whole way from the reactants to the products, any desorption included, in eV", "methods_and_checks": ["Plane-wave PAW DFT on slabs in VASP 6.6.1, with no zero-point terms. A learned potential proposed the structures, r²SCAN+rVV10 converged them, and any other method is a single point on those. Where 17 saddles from the same search were set against experiments, mostly for small molecules on silicon and metals, r²SCAN+rVV10's energy from the gas was off by 0.38 eV on average (70% of their mean size), and too low in 16. Against seven measured activation energies of eliminations from silanes, halodisilanes and germanes in the gas, r²SCAN+rVV10 with zero-point terms was off by 0.18 eV on average (8%), and missed our mark on the changes between like reactions (0.28 eV off, or about 100% of their mean size). On those molecules ωB97M-V (7%) and CCSD(T) (5%) met our marks. The highest step of one atom's removal didn't predict the measured activation energies of eight whole etches of Si and SiO₂, and missed our mark. Three of those, all by halogens or their atoms, had a stage for which no path to a stable product was found, and the other five were off by 0.8 eV on average (about 80%). These checks, and any counts of repeated searches, are from calculations in our DFT code, another code. The quickest 26 of 28 steps that were searched afresh in both codes had the same sort of outcome, though in one a search found only a part of the path. Their r²SCAN+rVV10 barriers and other energies differed by a mean 0.018 eV (under 2%), and by at most 0.05 eV but for two reaction energies (0.13 and 0.28 eV), whose searches probably found different products. The other 2 weren't compared. RPBE has no dispersion term, so can put a state that dispersion binds, as it does a large adsorbed molecule, far too high. The methods' agreement is therefore also counted without it. A value “on a cluster” is a hybrid's on the slab, corrected to the named method on a cluster that is cut from it, and so isn't independent of that hybrid's."], "members": [{"member": "HCl", "r²SCAN+rVV10": 1.33, "CCSD(T) on a cluster": 1.74, "HSE06-D3(BJ)": 1.5, "rev-vdW-DF2": 1.31, "RPBE": 1.65, "ωB97M-V on a cluster": 1.65}, {"member": "H₂O", "r²SCAN+rVV10": 1.23, "CCSD(T) on a cluster": 1.49, "HSE06-D3(BJ)": 1.31, "rev-vdW-DF2": 1.24, "RPBE": 1.38, "ωB97M-V on a cluster": 1.37}], "agreement": {"margin": 0.03, "all methods but CCSD(T) on a cluster and RPBE and ωB97M-V on a cluster": {"on_each_member's_sign": {"agree": 2, "disagree": 0}, "on_each_pair's_order": {"agree": 1, "disagree": 0}}, "all methods": {"on_each_member's_sign": {"agree": 2, "disagree": 0}, "on_each_pair's_order": {"agree": 1, "disagree": 0}}, "HSE06-D3(BJ) against r²SCAN+rVV10": {"on_each_member's_sign": {"agree": 2, "disagree": 0}, "on_each_pair's_order": {"agree": 1, "disagree": 0}, "mean_difference": 0.125, "mean_absolute_difference_as_percent_of_the_mean_size": 9.8, "mean_absolute_difference_in_changes_between_members_as_percent_of_their_mean_size": 90.0}, "rev-vdW-DF2 against r²SCAN+rVV10": {"on_each_member's_sign": {"agree": 2, "disagree": 0}, "on_each_pair's_order": {"agree": 1, "disagree": 0}, "mean_difference": -0.005, "mean_absolute_difference_as_percent_of_the_mean_size": 1.2, "mean_absolute_difference_in_changes_between_members_as_percent_of_their_mean_size": 30.0}, "CCSD(T) on a cluster against r²SCAN+rVV10": {"on_each_member's_sign": {"agree": 2, "disagree": 0}, "on_each_pair's_order": {"agree": 1, "disagree": 0}, "mean_difference": 0.335, "mean_absolute_difference_as_percent_of_the_mean_size": 26.2, "mean_absolute_difference_in_changes_between_members_as_percent_of_their_mean_size": 150.0}, "RPBE against r²SCAN+rVV10": {"on_each_member's_sign": {"agree": 2, "disagree": 0}, "on_each_pair's_order": {"agree": 1, "disagree": 0}, "mean_difference": 0.235, "mean_absolute_difference_as_percent_of_the_mean_size": 18.4, "mean_absolute_difference_in_changes_between_members_as_percent_of_their_mean_size": 170.0}, "ωB97M-V on a cluster against r²SCAN+rVV10": {"on_each_member's_sign": {"agree": 2, "disagree": 0}, "on_each_pair's_order": {"agree": 1, "disagree": 0}, "mean_difference": 0.23, "mean_absolute_difference_as_percent_of_the_mean_size": 18.0, "mean_absolute_difference_in_changes_between_members_as_percent_of_their_mean_size": 180.0}}}, {"quantity": "the saddle's energy from the gas, in eV", "methods_and_checks": ["Plane-wave PAW DFT on slabs in VASP 6.6.1, with no zero-point terms. A learned potential proposed the structures, r²SCAN+rVV10 converged them, and any other method is a single point on those. Where 17 saddles from the same search were set against experiments, mostly for small molecules on silicon and metals, r²SCAN+rVV10's energy from the gas was off by 0.38 eV on average (70% of their mean size), and too low in 16. Against seven measured activation energies of eliminations from silanes, halodisilanes and germanes in the gas, r²SCAN+rVV10 with zero-point terms was off by 0.18 eV on average (8%), and missed our mark on the changes between like reactions (0.28 eV off, or about 100% of their mean size). On those molecules ωB97M-V (7%) and CCSD(T) (5%) met our marks. The highest step of one atom's removal didn't predict the measured activation energies of eight whole etches of Si and SiO₂, and missed our mark. Three of those, all by halogens or their atoms, had a stage for which no path to a stable product was found, and the other five were off by 0.8 eV on average (about 80%). These checks, and any counts of repeated searches, are from calculations in our DFT code, another code. The quickest 26 of 28 steps that were searched afresh in both codes had the same sort of outcome, though in one a search found only a part of the path. Their r²SCAN+rVV10 barriers and other energies differed by a mean 0.018 eV (under 2%), and by at most 0.05 eV but for two reaction energies (0.13 and 0.28 eV), whose searches probably found different products. The other 2 weren't compared. RPBE has no dispersion term, so can put a state that dispersion binds, as it does a large adsorbed molecule, far too high. The methods' agreement is therefore also counted without it. A value “on a cluster” is a hybrid's on the slab, corrected to the named method on a cluster that is cut from it, and so isn't independent of that hybrid's."], "members": [{"member": "HCl", "r²SCAN+rVV10": 1.13, "CCSD(T) on a cluster": 1.54, "HSE06-D3(BJ)": 1.27, "rev-vdW-DF2": 1.11, "RPBE": 1.67, "ωB97M-V on a cluster": 1.44}, {"member": "H₂O", "r²SCAN+rVV10": 1.0, "CCSD(T) on a cluster": 1.29, "HSE06-D3(BJ)": 1.11, "rev-vdW-DF2": 1.04, "RPBE": 1.38, "ωB97M-V on a cluster": 1.17}], "agreement": {"margin": 0.03, "all methods but CCSD(T) on a cluster and RPBE and ωB97M-V on a cluster": {"on_each_member's_sign": {"agree": 2, "disagree": 0}, "on_each_pair's_order": {"agree": 1, "disagree": 0}}, "all methods": {"on_each_member's_sign": {"agree": 2, "disagree": 0}, "on_each_pair's_order": {"agree": 1, "disagree": 0}}, "HSE06-D3(BJ) against r²SCAN+rVV10": {"on_each_member's_sign": {"agree": 2, "disagree": 0}, "on_each_pair's_order": {"agree": 1, "disagree": 0}, "mean_difference": 0.125, "mean_absolute_difference_as_percent_of_the_mean_size": 11.7, "mean_absolute_difference_in_changes_between_members_as_percent_of_their_mean_size": 23.1}, "rev-vdW-DF2 against r²SCAN+rVV10": {"on_each_member's_sign": {"agree": 2, "disagree": 0}, "on_each_pair's_order": {"agree": 1, "disagree": 0}, "mean_difference": 0.01, "mean_absolute_difference_as_percent_of_the_mean_size": 2.8, "mean_absolute_difference_in_changes_between_members_as_percent_of_their_mean_size": 46.2}, "CCSD(T) on a cluster against r²SCAN+rVV10": {"on_each_member's_sign": {"agree": 2, "disagree": 0}, "on_each_pair's_order": {"agree": 1, "disagree": 0}, "mean_difference": 0.35, "mean_absolute_difference_as_percent_of_the_mean_size": 32.9, "mean_absolute_difference_in_changes_between_members_as_percent_of_their_mean_size": 92.3}, "RPBE against r²SCAN+rVV10": {"on_each_member's_sign": {"agree": 2, "disagree": 0}, "on_each_pair's_order": {"agree": 1, "disagree": 0}, "mean_difference": 0.46, "mean_absolute_difference_as_percent_of_the_mean_size": 43.2, "mean_absolute_difference_in_changes_between_members_as_percent_of_their_mean_size": 123.1}, "ωB97M-V on a cluster against r²SCAN+rVV10": {"on_each_member's_sign": {"agree": 2, "disagree": 0}, "on_each_pair's_order": {"agree": 1, "disagree": 0}, "mean_difference": 0.24, "mean_absolute_difference_as_percent_of_the_mean_size": 22.5, "mean_absolute_difference_in_changes_between_members_as_percent_of_their_mean_size": 107.7}}}, {"quantity": "the adsorption energy, in eV", "methods_and_checks": ["Plane-wave PAW DFT on slabs in VASP 6.6.1, with no zero-point terms. A learned potential proposed the structures, r²SCAN+rVV10 converged them, and any other method is a single point on those. Where 17 saddles from the same search were set against experiments, mostly for small molecules on silicon and metals, r²SCAN+rVV10's energy from the gas was off by 0.38 eV on average (70% of their mean size), and too low in 16. Against seven measured activation energies of eliminations from silanes, halodisilanes and germanes in the gas, r²SCAN+rVV10 with zero-point terms was off by 0.18 eV on average (8%), and missed our mark on the changes between like reactions (0.28 eV off, or about 100% of their mean size). On those molecules ωB97M-V (7%) and CCSD(T) (5%) met our marks. The highest step of one atom's removal didn't predict the measured activation energies of eight whole etches of Si and SiO₂, and missed our mark. Three of those, all by halogens or their atoms, had a stage for which no path to a stable product was found, and the other five were off by 0.8 eV on average (about 80%). These checks, and any counts of repeated searches, are from calculations in our DFT code, another code. The quickest 26 of 28 steps that were searched afresh in both codes had the same sort of outcome, though in one a search found only a part of the path. Their r²SCAN+rVV10 barriers and other energies differed by a mean 0.018 eV (under 2%), and by at most 0.05 eV but for two reaction energies (0.13 and 0.28 eV), whose searches probably found different products. The other 2 weren't compared. RPBE has no dispersion term, so can put a state that dispersion binds, as it does a large adsorbed molecule, far too high. The methods' agreement is therefore also counted without it. A value “on a cluster” is a hybrid's on the slab, corrected to the named method on a cluster that is cut from it, and so isn't independent of that hybrid's."], "members": [{"member": "HCl", "r²SCAN+rVV10": -0.2, "CCSD(T) on a cluster": -0.2, "HSE06-D3(BJ)": -0.23, "rev-vdW-DF2": -0.2, "RPBE": 0.02, "ωB97M-V on a cluster": -0.2}, {"member": "H₂O", "r²SCAN+rVV10": -0.23, "CCSD(T) on a cluster": -0.2, "HSE06-D3(BJ)": -0.21, "rev-vdW-DF2": -0.21, "RPBE": 0.03, "ωB97M-V on a cluster": -0.2}], "agreement": {"margin": 0.03, "all methods but CCSD(T) on a cluster and RPBE and ωB97M-V on a cluster": {"on_each_member's_sign": {"agree": 2, "disagree": 0}, "on_each_pair's_order": {"agree": 0, "disagree": 0, "too_close_to_tell": 1}}, "all methods": {"on_each_member's_sign": {"agree": 0, "disagree": 0, "too_close_to_tell": 2}, "on_each_pair's_order": {"agree": 0, "disagree": 0, "too_close_to_tell": 1}}, "HSE06-D3(BJ) against r²SCAN+rVV10": {"on_each_member's_sign": {"agree": 2, "disagree": 0}, "on_each_pair's_order": {"agree": 0, "disagree": 0, "too_close_to_tell": 1}, "mean_difference": -0.005, "mean_absolute_difference_as_percent_of_the_mean_size": 11.6, "mean_absolute_difference_in_changes_between_members_as_percent_of_their_mean_size": null}, "rev-vdW-DF2 against r²SCAN+rVV10": {"on_each_member's_sign": {"agree": 2, "disagree": 0}, "on_each_pair's_order": {"agree": 0, "disagree": 0, "too_close_to_tell": 1}, "mean_difference": 0.01, "mean_absolute_difference_as_percent_of_the_mean_size": 4.7, "mean_absolute_difference_in_changes_between_members_as_percent_of_their_mean_size": null}, "CCSD(T) on a cluster against r²SCAN+rVV10": {"on_each_member's_sign": {"agree": 2, "disagree": 0}, "on_each_pair's_order": {"agree": 0, "disagree": 0, "too_close_to_tell": 1}, "mean_difference": 0.015, "mean_absolute_difference_as_percent_of_the_mean_size": 7.0, "mean_absolute_difference_in_changes_between_members_as_percent_of_their_mean_size": null}, "RPBE against r²SCAN+rVV10": {"on_each_member's_sign": {"agree": 0, "disagree": 0, "too_close_to_tell": 2}, "on_each_pair's_order": {"agree": 0, "disagree": 0, "too_close_to_tell": 1}, "mean_difference": 0.24, "mean_absolute_difference_as_percent_of_the_mean_size": 111.6, "mean_absolute_difference_in_changes_between_members_as_percent_of_their_mean_size": null}, "ωB97M-V on a cluster against r²SCAN+rVV10": {"on_each_member's_sign": {"agree": 2, "disagree": 0}, "on_each_pair's_order": {"agree": 0, "disagree": 0, "too_close_to_tell": 1}, "mean_difference": 0.015, "mean_absolute_difference_as_percent_of_the_mean_size": 7.0, "mean_absolute_difference_in_changes_between_members_as_percent_of_their_mean_size": null}}}, {"quantity": "the reaction energy, in eV", "methods_and_checks": ["Plane-wave PAW DFT on slabs in VASP 6.6.1, with no zero-point terms. A learned potential proposed the structures, r²SCAN+rVV10 converged them, and any other method is a single point on those. Where 17 saddles from the same search were set against experiments, mostly for small molecules on silicon and metals, r²SCAN+rVV10's energy from the gas was off by 0.38 eV on average (70% of their mean size), and too low in 16. Against seven measured activation energies of eliminations from silanes, halodisilanes and germanes in the gas, r²SCAN+rVV10 with zero-point terms was off by 0.18 eV on average (8%), and missed our mark on the changes between like reactions (0.28 eV off, or about 100% of their mean size). On those molecules ωB97M-V (7%) and CCSD(T) (5%) met our marks. The highest step of one atom's removal didn't predict the measured activation energies of eight whole etches of Si and SiO₂, and missed our mark. Three of those, all by halogens or their atoms, had a stage for which no path to a stable product was found, and the other five were off by 0.8 eV on average (about 80%). These checks, and any counts of repeated searches, are from calculations in our DFT code, another code. The quickest 26 of 28 steps that were searched afresh in both codes had the same sort of outcome, though in one a search found only a part of the path. Their r²SCAN+rVV10 barriers and other energies differed by a mean 0.018 eV (under 2%), and by at most 0.05 eV but for two reaction energies (0.13 and 0.28 eV), whose searches probably found different products. The other 2 weren't compared. RPBE has no dispersion term, so can put a state that dispersion binds, as it does a large adsorbed molecule, far too high. The methods' agreement is therefore also counted without it. A value “on a cluster” is a hybrid's on the slab, corrected to the named method on a cluster that is cut from it, and so isn't independent of that hybrid's."], "members": [{"member": "HCl", "r²SCAN+rVV10": -0.86, "CCSD(T) on a cluster": -0.82, "HSE06-D3(BJ)": -0.67, "rev-vdW-DF2": -0.74, "RPBE": -0.98, "ωB97M-V on a cluster": -0.83}, {"member": "H₂O", "r²SCAN+rVV10": -1.02, "CCSD(T) on a cluster": -1.02, "HSE06-D3(BJ)": -0.79, "rev-vdW-DF2": -0.88, "RPBE": -1.07, "ωB97M-V on a cluster": -1.01}], "agreement": {"margin": 0.03, "all methods but CCSD(T) on a cluster and RPBE and ωB97M-V on a cluster": {"on_each_member's_sign": {"agree": 2, "disagree": 0}, "on_each_pair's_order": {"agree": 1, "disagree": 0}}, "all methods": {"on_each_member's_sign": {"agree": 2, "disagree": 0}, "on_each_pair's_order": {"agree": 1, "disagree": 0}}, "HSE06-D3(BJ) against r²SCAN+rVV10": {"on_each_member's_sign": {"agree": 2, "disagree": 0}, "on_each_pair's_order": {"agree": 1, "disagree": 0}, "mean_difference": 0.21, "mean_absolute_difference_as_percent_of_the_mean_size": 22.3, "mean_absolute_difference_in_changes_between_members_as_percent_of_their_mean_size": 25.0}, "rev-vdW-DF2 against r²SCAN+rVV10": {"on_each_member's_sign": {"agree": 2, "disagree": 0}, "on_each_pair's_order": {"agree": 1, "disagree": 0}, "mean_difference": 0.13, "mean_absolute_difference_as_percent_of_the_mean_size": 13.8, "mean_absolute_difference_in_changes_between_members_as_percent_of_their_mean_size": 12.5}, "CCSD(T) on a cluster against r²SCAN+rVV10": {"on_each_member's_sign": {"agree": 2, "disagree": 0}, "on_each_pair's_order": {"agree": 1, "disagree": 0}, "mean_difference": 0.02, "mean_absolute_difference_as_percent_of_the_mean_size": 2.1, "mean_absolute_difference_in_changes_between_members_as_percent_of_their_mean_size": 25.0}, "RPBE against r²SCAN+rVV10": {"on_each_member's_sign": {"agree": 2, "disagree": 0}, "on_each_pair's_order": {"agree": 1, "disagree": 0}, "mean_difference": -0.085, "mean_absolute_difference_as_percent_of_the_mean_size": 9.0, "mean_absolute_difference_in_changes_between_members_as_percent_of_their_mean_size": 43.7}, "ωB97M-V on a cluster against r²SCAN+rVV10": {"on_each_member's_sign": {"agree": 2, "disagree": 0}, "on_each_pair's_order": {"agree": 1, "disagree": 0}, "mean_difference": 0.02, "mean_absolute_difference_as_percent_of_the_mean_size": 2.1, "mean_absolute_difference_in_changes_between_members_as_percent_of_their_mean_size": 12.5}}}]}